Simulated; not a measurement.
{"formula": "Sc2Zr3Ru2", "space_group": "C2/m", "property": "Bader charges", "method": {"name": "r²SCAN, with Bader's analysis of the density", "program": "our DFT code", "known_error": "In our tests on over 100 crystals, our DFT code's and VASP's mean charges of an element differed by 0.01 e in the median, and by about 0.3 e at most, in perchlorates, where our DFT code's match a calculation with all the electrons."}, "notes": ["A Bader charge is not an oxidation state: in a salt it's usually smaller, and in an alloy it also counts how the atoms share the space.", "Our own script averages the atoms' charges, and gives any maximum of the density on a bond between two like atoms of a non-metal or metalloid to those atoms.", "Electrons between the atoms, as in an electride, count as an atom's unless the density has a maximum there."], "structure": {"cell": {"a": 11.312, "b": 3.384, "c": 8.51, "beta": 116.85}, "sites": [["Sc", "4i", 0.3457, 0, 0.1851], ["Zr", "2a", 0, 0, 0], ["Zr", "4i", 0.1143, 0, 0.4383], ["Ru", "4i", 0.3208, 0, 0.756]], "relaxed_in": "r²SCAN", "starting_structure": "a calculated one from the Alexandria database"}, "values": {"mean_charges_e": {"Sc": 1.33, "Zr": 0.77, "Ru": -2.48}, "mean_basin_volumes_Å3": {"Sc": 13.4, "Zr": 20.0, "Ru": 29.3}}, "ground_state": {"method": "r²SCAN", "program": "our DFT code", "energy_above_hull_meV_per_atom": 77, "magnetic_order": "none"}, "run_times": {"this_property": ["Our DFT code, r²SCAN single point with Bader charges (7 atoms, 735 k-points): 14 s on 16 vCPUs (AMD EPYC)."]}}